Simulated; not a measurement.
{"molecule": "RuHF", "what": "How fluorohydridoruthenium ionises, takes up an electron and breaks into ions, in the gas", "formula": "HFRu", "about": "Each species is calculated as one molecule in vacuum, in its lowest form found. Molecules are chosen to fill series, and some have never been made.", "series": ["The ions of MHF, in the gas", "The ions of RuFX, in the gas", "The ions of RuHX, in the gas", "The ions of RuHₙF, in the gas", "The ions of RuH₂₋ₙFₙ, in the gas", "The ions of RuHFₙ, in the gas", "Ions by the loss of H from MHF, in the gas", "Ions by the loss of X from RuFX, in the gas", "Ions by the loss of H from RuHX, in the gas", "Ions by the loss of H from RuHFₙ, in the gas", "Ions by the loss of F from MHF, in the gas", "Ions by the loss of F from RuFX, in the gas", "Ions by the loss of X from RuHX, in the gas", "Ions by the loss of F from RuHₙF, in the gas", "Ions by the loss of F from RuHFₙ, in the gas"], "method": {"program": "PySCF 2.15.1, with density fitting. Our own code converges most of its orbitals, by direct minimisation, moves the atoms, and does some of its sums in a faster order.", "structures": "Relaxed in ωB97X-D3(BJ) and def2-TZVP (def2-SVP on C and H past 12 atoms), with core potentials beyond Kr, and with diffuse s and p functions for an anion. Differences of its forces gave the harmonic vibrations. Hirshfeld's charges and spins rest on spherical, spin-restricted Hartree–Fock atoms in their ground configurations, with fractional fillings.", "search": "A neutral's shapes, conformers and spins were searched with the learned potential OrbMol-v2, and then with DFT. Each ion was relaxed in its likely spins, first in def2-SVP, from the neutral's structure, from forms that the potential proposed and, with up to 8 atoms, from stretched and bent ones. It's the lowest form that any start reached, even if its bonds changed. Other isomers weren't searched for, and may lie lower.", "energies": "Differences of single points on those structures, with all electrons and scalar relativity (X2C), in x2c-TZVPPall with diffuse s, p and d functions (on H, x2c-TZVPall with a diffuse s). Each electronic state is the lowest found in ωB97X-D3(BJ), and the other methods start from it. Open shells are unrestricted, and so is a singlet where that was found to lower it. The main method is ωB97M-V, whose VV10 term is added after convergence, and B2GP-PLYP is a double hybrid. Each species has the spin that is lowest in ωB97M-V, unless all three other functionals put another lower. PBE0, and r²SCAN more so, tend to spread a hole or an extra electron too widely, which makes such ions too stable. An anion counts only if it holds its electron, in ωB97M-V and at its own structure, since the energy of one that doesn't depends on the basis.", "CCSD(T)": "On BHandHLYP's determinant of the same state, in x2c-QZVPPall with diffuse s to f functions (on H, x2c-TZVPPall with diffuse s and p). The empty orbitals are cut to the natural ones with fillings over about 10⁻⁴, and MP2 adds the rest. The valence is correlated, with the outer core of groups 1 to 12 and the filled d shell of groups 13 and 14. It isn't extrapolated to a complete basis.", "shared_terms": "Every method's value includes the same spin–orbit shift, from two-component X2C with Boettger's screening, in a split-valence basis, with 30% exact and 70% non-collinear Slater exchange, whose spin part is scaled where a transition metal's spin would otherwise change. In tests that scaling itself lowered a state by up to 0.14 eV (2% of an ionisation energy), and which states had it isn't recorded. The shift can also miss much of a degenerate level's lowering, which matters most in small radicals of heavy metals. Adiabatic values and thresholds are for 0 K, with the same unscaled zero-point energies. Vertical ones have none. An affinity is positive where the anion lies below the neutral.", "neutrals_whose_search_was_refined_in_PBE0-D3(BJ)_in_dft": ["RuF"]}, "checks_against_measurements": ["On 24 measured vertical ionisation energies of transition metals' compounds (d⁰ and d¹⁰ halides and oxides, metallocenes and two carbonyls), ωB97M-V is off by a mean of 0.22 eV (2.3%), which passes the limit of 5% that was set beforehand, as do its trends. It had no case like this one, so this counts as unchecked.", "On 23 measured adiabatic ionisation energies of transition metals' compounds (small oxides, carbonyls, Cp compounds and three monofluorides), ωB97M-V is off by a mean of 0.22 eV (2.9%), which passes the limit of 5% that was set beforehand, as do its trends. It had no case like this one, so this counts as unchecked.", "On 36 measured adiabatic electron affinities of transition metals' compounds (mostly oxides and carbonyls, with only two halides), ωB97M-V is off by a mean of 0.20 eV (9.8%), which passes the limit of 12% that was set beforehand, as do its trends. It had no case like this one, so this counts as unchecked.", "On 14 measured vertical detachment energies (two thirds of them of metal halides' closed-shell anions), ωB97M-V is off by a mean of 0.13 eV (2.7%), but that is too few to judge. It gave no value for 1 more. Its mean signed error is -2.0%, and its largest is 0.22 eV. Its differences between related molecules are 17% off, and 5 of the 5 that are clearly not zero have the right sign. The other methods' mean errors are PBE0-D3(BJ) 11.1% on 14, r²SCAN-D4 15.0% on 14, B2GP-PLYP-D3(BJ) 5.4% on 14, CCSD(T) 1.2% on 14.", "On 16 measured thresholds of dissociative ionisation (of halomethanes, three hydrides and three carbonyls), ωB97M-V is off by a mean of 0.25 eV (2.1%), which passes the limit of 3% that was set beforehand, as do its trends. It had no case like this one, so this counts as unchecked.", "Vertical affinities and the other thresholds have no check of their own."], "check_of_the_search": "120 of these molecules, of up to 25 atoms, were drawn at random and calculated again from other starts, with twice the search. Of 63 main-group ones, 59 kept their ionisation energies and adiabatic affinity within 0.05 eV (about 0.5% of an ionisation energy), and in 1 a value changed by over 0.2 eV or only one search found the ion. Of 57 with a transition metal, 54 kept their ionisation energies and adiabatic affinity within 0.05 eV (about 0.5% of an ionisation energy), and in none a value changed by over 0.2 eV or only one search found the ion.", "check_in_a_second_code": "Psi4 1.11 repeated ωB97M-V's single points for 56 small molecules drawn at random, from its own first guess and with no search for the electronic state. Of 99 adiabatic ionisation energies and affinities, 88 agree within 0.02 eV (about 0.2% of an ionisation energy, or 1% of an affinity), and 9 differ by over 0.1 eV. In 8 of those Psi4's total energies are the higher, as they would be if it stopped in a higher state. The median difference is 0.3 meV. ", "doubts": ["Some of these results are doubtful; see the notes after them."], "ionisation": {"vertical_ionisation_energy": {"eV": {"ωB97M-V": 9.84, "PBE0-D3(BJ)": 9.91, "r²SCAN-D4": 9.85, "B2GP-PLYP-D3(BJ)": 10.04, "CCSD(T)": 10.03}, "agreement": "They agree on its sign, and span 0.20 eV (2% of ωB97M-V's).", "of_which_eV": {"spin–orbit": -0.1}}, "adiabatic_ionisation_energy": {"eV": {"ωB97M-V": 8.9, "PBE0-D3(BJ)": 8.91, "r²SCAN-D4": 8.82, "B2GP-PLYP-D3(BJ)": 8.94, "CCSD(T)": 8.98}, "agreement": "They agree on its sign, and span 0.16 eV (2% of ωB97M-V's).", "of_which_eV": {"zero-point": 0.05, "spin–orbit": 0.03}}, "the_ion's_relaxation_from_the_neutral's_structure_in_ωB97M-V_eV": -1.13, "the_orbital_that_is_emptied_in_ωB97M-V": {"percent_on": {"Ru 5s": 39, "H 1s": 28, "Ru 4d": 27, "beyond the free atoms' filled and partly filled shells": 5}, "rms_radius_Å": 1.5, "without_that_electron_it_is_a": "quartet"}}, "attachment": {"vertical_electron_affinity": {"eV": {"ωB97M-V": 1.83, "PBE0-D3(BJ)": 1.66, "r²SCAN-D4": 1.71, "B2GP-PLYP-D3(BJ)": 1.8, "CCSD(T)": 1.8}, "agreement": "They agree on its sign, and span 0.17 eV (9% of ωB97M-V's).", "of_which_eV": {"spin–orbit": 0.01}}, "adiabatic_electron_affinity": {"eV": {"ωB97M-V": 1.96, "PBE0-D3(BJ)": 1.75, "r²SCAN-D4": 1.78, "B2GP-PLYP-D3(BJ)": 1.92, "CCSD(T)": 1.91}, "agreement": "They agree on its sign, and span 0.21 eV (11% of ωB97M-V's).", "of_which_eV": {"zero-point": 0.0, "spin–orbit": 0.01}}, "anion's_vertical_detachment_energy": {"eV": {"ωB97M-V": 2.06, "PBE0-D3(BJ)": 1.87, "r²SCAN-D4": 1.92, "B2GP-PLYP-D3(BJ)": 2.01, "CCSD(T)": 1.99}, "agreement": "They agree on its sign, and span 0.19 eV (9% of ωB97M-V's).", "of_which_eV": {"spin–orbit": 0.01}}, "the_ion's_relaxation_from_the_neutral's_structure_in_ωB97M-V_eV": -0.13, "the_extra_electron's_orbital_in_the_relaxed_anion_in_ωB97M-V": {"percent_on": {"Ru 5s": 50, "Ru 4d": 45}, "rms_radius_Å": 1.8, "without_that_electron_it_is_a": "quintet"}}, "breaking": {"a_threshold_is": "The least energy that an electron has to bring, for two parts at rest in their lowest forms. An ion can appear later than that, since no barrier or rate of breaking is calculated, and attachment happens only at the molecule's resonances, which aren't calculated either. A negative threshold means that the step gives out energy. To break a bond into neutrals or an ion pair, an electron usually has to excite the molecule first, which can take several eV more than the energy given. Only the breaks that are listed were calculated, and another, such as one within a ligand or the loss of H2 or HX, may need less.", "breaks": [{"parts": [{"species": "RuF", "name": "ruthenium monofluoride", "spins": {"RuF": "quartet", "RuF⁺": "quintet", "RuF⁻": "quintet"}, "in_ωB97M-V_eV": {"adiabatic ionisation energy": 8.32, "adiabatic electron affinity": 1.13}}, {"species": "H", "name": "hydrogen atom", "spins": {"H": "doublet", "H⁺": "singlet", "H⁻": "singlet"}, "in_ωB97M-V_eV": {"adiabatic ionisation energy": 13.45, "adiabatic electron affinity": 0.76}}], "thresholds": [{"bond dissociation energy at 0 K": "RuHF → RuF + H", "eV": {"ωB97M-V": 2.55, "PBE0-D3(BJ)": 2.67, "r²SCAN-D4": 2.86, "B2GP-PLYP-D3(BJ)": 2.63, "CCSD(T)": 2.86}, "agreement": "They agree on its sign, and span 0.31 eV (12% of ωB97M-V's).", "of_which_eV": {"zero-point": -0.14, "spin–orbit": -0.17}}, {"dissociative ionisation": "e⁻ + RuHF → RuF⁺ + H + 2 e⁻", "eV": {"ωB97M-V": 10.87, "PBE0-D3(BJ)": 10.88, "r²SCAN-D4": 11.02, "B2GP-PLYP-D3(BJ)": 10.84, "CCSD(T)": 11.0}, "agreement": "They agree on its sign, and span 0.18 eV (2% of ωB97M-V's).", "of_which_eV": {"zero-point": -0.13, "spin–orbit": 0.0}, "dissociation_energy_of_RuHF⁺_into_these_in_ωB97M-V_eV": 1.97}, {"dissociative ionisation": "e⁻ + RuHF → RuF + H⁺ + 2 e⁻", "eV": {"ωB97M-V": 16.0, "PBE0-D3(BJ)": 16.31, "r²SCAN-D4": 16.47, "B2GP-PLYP-D3(BJ)": 16.21, "CCSD(T)": 16.46}, "agreement": "They agree on its sign, and span 0.47 eV (3% of ωB97M-V's).", "of_which_eV": {"zero-point": -0.14, "spin–orbit": -0.17}, "dissociation_energy_of_RuHF⁺_into_these_in_ωB97M-V_eV": 7.11}, {"dissociative attachment": "e⁻ + RuHF → RuF⁻ + H", "eV": {"ωB97M-V": 1.42, "PBE0-D3(BJ)": 1.42, "r²SCAN-D4": 1.41, "B2GP-PLYP-D3(BJ)": 1.31, "CCSD(T)": 1.3}, "agreement": "They agree on its sign, and span 0.12 eV (8% of ωB97M-V's).", "of_which_eV": {"zero-point": -0.14, "spin–orbit": -0.01}, "dissociation_energy_of_RuHF⁻_into_these_in_ωB97M-V_eV": 3.39}, {"dissociative attachment": "e⁻ + RuHF → RuF + H⁻", "eV": {"ωB97M-V": 1.79, "PBE0-D3(BJ)": 2.09, "r²SCAN-D4": 2.18, "B2GP-PLYP-D3(BJ)": 2.12, "CCSD(T)": 2.14}, "agreement": "They agree on its sign, and span 0.39 eV (22% of ωB97M-V's).", "of_which_eV": {"zero-point": -0.14, "spin–orbit": -0.17}, "dissociation_energy_of_RuHF⁻_into_these_in_ωB97M-V_eV": 3.75}, {"ion pair": "e⁻ + RuHF → RuF⁺ + H⁻ + e⁻", "eV": {"ωB97M-V": 10.1, "PBE0-D3(BJ)": 10.3, "r²SCAN-D4": 10.34, "B2GP-PLYP-D3(BJ)": 10.33, "CCSD(T)": 10.28}, "agreement": "They agree on its sign, and span 0.24 eV (2% of ωB97M-V's).", "of_which_eV": {"zero-point": -0.13, "spin–orbit": 0.0}}]}, {"parts": [{"species": "RuH", "name": "ruthenium monohydride", "spins": {"RuH": "quartet", "RuH⁺": "quintet", "RuH⁻": "triplet"}, "in_ωB97M-V_eV": {"adiabatic ionisation energy": 8.23, "adiabatic electron affinity": 0.66}}, {"species": "F", "name": "fluorine atom", "spins": {"F": "doublet", "F⁺": "triplet", "F⁻": "singlet"}, "in_ωB97M-V_eV": {"adiabatic ionisation energy": 17.43, "adiabatic electron affinity": 3.34}}], "thresholds": [{"bond dissociation energy at 0 K": "RuHF → RuH + F", "eV": {"ωB97M-V": 4.37, "PBE0-D3(BJ)": 4.3, "r²SCAN-D4": 4.54, "B2GP-PLYP-D3(BJ)": 4.37, "CCSD(T)": 4.5}, "agreement": "They agree on its sign, and span 0.24 eV (5% of ωB97M-V's).", "of_which_eV": {"zero-point": -0.05, "spin–orbit": 0.01}}, {"dissociative ionisation": "e⁻ + RuHF → RuH⁺ + F + 2 e⁻", "eV": {"ωB97M-V": 12.6, "PBE0-D3(BJ)": 12.57, "r²SCAN-D4": 12.86, "B2GP-PLYP-D3(BJ)": 12.56, "CCSD(T)": 12.65}, "agreement": "They agree on its sign, and span 0.30 eV (2% of ωB97M-V's).", "of_which_eV": {"zero-point": -0.05, "spin–orbit": 0.01}, "dissociation_energy_of_RuHF⁺_into_these_in_ωB97M-V_eV": 3.7}, {"dissociative ionisation": "e⁻ + RuHF → RuH + F⁺ + 2 e⁻", "eV": {"ωB97M-V": 21.8, "PBE0-D3(BJ)": 21.73, "r²SCAN-D4": 22.06, "B2GP-PLYP-D3(BJ)": 21.74, "CCSD(T)": 21.82}, "agreement": "They agree on its sign, and span 0.33 eV (2% of ωB97M-V's).", "of_which_eV": {"zero-point": -0.05, "spin–orbit": 0.01}, "dissociation_energy_of_RuHF⁺_into_these_in_ωB97M-V_eV": 12.9}, {"dissociative attachment": "e⁻ + RuHF → RuH⁻ + F", "eV": {"ωB97M-V": 3.71, "PBE0-D3(BJ)": 3.7, "r²SCAN-D4": 3.83, "B2GP-PLYP-D3(BJ)": 3.86, "CCSD(T)": 3.76}, "agreement": "They agree on its sign, and span 0.16 eV (4% of ωB97M-V's).", "of_which_eV": {"zero-point": -0.07, "spin–orbit": 0.01}, "dissociation_energy_of_RuHF⁻_into_these_in_ωB97M-V_eV": 5.67}, {"dissociative attachment": "e⁻ + RuHF → RuH + F⁻", "eV": {"ωB97M-V": 1.03, "PBE0-D3(BJ)": 1.08, "r²SCAN-D4": 1.25, "B2GP-PLYP-D3(BJ)": 1.01, "CCSD(T)": 1.15}, "agreement": "They agree on its sign, and span 0.24 eV (23% of ωB97M-V's).", "of_which_eV": {"zero-point": -0.05, "spin–orbit": 0.01}, "dissociation_energy_of_RuHF⁻_into_these_in_ωB97M-V_eV": 3.0}, {"ion pair": "e⁻ + RuHF → RuH⁺ + F⁻ + e⁻", "eV": {"ωB97M-V": 9.26, "PBE0-D3(BJ)": 9.35, "r²SCAN-D4": 9.58, "B2GP-PLYP-D3(BJ)": 9.21, "CCSD(T)": 9.31}, "agreement": "They agree on its sign, and span 0.37 eV (4% of ωB97M-V's).", "of_which_eV": {"zero-point": -0.05, "spin–orbit": 0.01}}]}], "notes": ["In ωB97M-V the lowest dissociative ionisation here is e⁻ + RuHF → RuF⁺ + H + 2 e⁻, at 10.87 eV. It's the lowest in the other methods too.", "In ωB97M-V the lowest dissociative attachment here is e⁻ + RuHF → RuH + F⁻, at 1.03 eV. It's the lowest in the other methods too."]}, "structures": [{"species": "RuHF", "spin": "quintet", "⟨S²⟩_in_ωB97M-V": 6.01, "spins_relaxed": ["singlet", "triplet", "quintet"], "electronic_energies_of_other_low_spins_over_this_one_eV": {"triplet": {"ωB97M-V": 0.13, "PBE0-D3(BJ)": 0.26, "r²SCAN-D4": 0.27, "B2GP-PLYP-D3(BJ)": 0.29}, "singlet": {"ωB97M-V": 0.45, "PBE0-D3(BJ)": 0.61, "r²SCAN-D4": 0.55, "B2GP-PLYP-D3(BJ)": 0.65, "note": "This is a mixture of spins (⟨S²⟩ is 0.99 in ωB97M-V), so the pure singlet's gap may differ much."}}, "starts_relaxed": {"by the learned potential": 26, "by DFT": 15}, "in_ωB97X-D3(BJ)": {"parts": [{"part": "Ru", "count": 1, "Hirshfeld_charge_e": 0.53, "Hirshfeld_spin": 3.71}, {"part": "H", "count": 1, "distances_Å": {"Ru–H": 1.679}, "Hirshfeld_charge_e": -0.18, "Hirshfeld_spin": 0.07}, {"part": "F", "count": 1, "distances_Å": {"Ru–F": 1.905}, "Hirshfeld_charge_e": -0.35, "Hirshfeld_spin": 0.22}], "angles_degrees": {"F–Ru–H": [158]}, "zero_point_energy_eV": 0.17, "harmonic_wavenumbers_cm⁻¹": "270 607 1869", "atoms_Å": "Ru 0.000 0.000 0.000; H -0.766 -1.478 -0.216; F 1.306 1.236 0.628"}}, {"species": "RuHF⁺", "spin": "quartet", "⟨S²⟩_in_ωB97M-V": 3.77, "spins_relaxed": ["doublet", "quartet", "sextet"], "starts_relaxed": {"by the learned potential": 60, "by DFT": 18}, "in_ωB97X-D3(BJ)": {"parts": [{"part": "Ru", "count": 1, "Hirshfeld_charge_e": 1.06, "Hirshfeld_spin": 2.71}, {"part": "H", "count": 1, "distances_Å": {"Ru–H": 1.546}, "Hirshfeld_charge_e": 0.05, "Hirshfeld_spin": -0.03}, {"part": "F", "count": 1, "distances_Å": {"Ru–F": 1.775}, "Hirshfeld_charge_e": -0.11, "Hirshfeld_spin": 0.32}], "angles_degrees": {"F–Ru–H": [92]}, "zero_point_energy_eV": 0.223, "harmonic_wavenumbers_cm⁻¹": "621 758 2214", "atoms_Å": "Ru 0.000 0.000 0.000; H 0.102 -1.526 0.226; F 1.577 0.293 0.760"}}, {"species": "RuHF⁻", "spin": "quartet", "⟨S²⟩_in_ωB97M-V": 3.77, "spins_relaxed": ["doublet", "quartet", "sextet"], "starts_relaxed": {"by the learned potential": 44, "by DFT": 18}, "in_ωB97X-D3(BJ)": {"parts": [{"part": "Ru", "count": 1, "Hirshfeld_charge_e": -0.25, "Hirshfeld_spin": 2.87}, {"part": "H", "count": 1, "distances_Å": {"Ru–H": 1.713}, "Hirshfeld_charge_e": -0.27, "Hirshfeld_spin": 0.03}, {"part": "F", "count": 1, "distances_Å": {"Ru–F": 2.002}, "Hirshfeld_charge_e": -0.48, "Hirshfeld_spin": 0.1}], "angles_degrees": {"F–Ru–H": [180]}, "zero_point_energy_eV": 0.168, "harmonic_wavenumbers_cm⁻¹": "278 280 470 1682", "atoms_Å": "Ru 0.000 0.000 0.000; H -1.069 -1.254 -0.468; F 1.250 1.465 0.546"}}], "notes_on_the_results": {"doubts": ["ωB97M-V is 0.46 eV from CCSD(T) for e⁻ + RuHF → RuF + H⁺ + 2 e⁻ (and over 0.35 eV for 1 more threshold), so the main value is unsure.", "The triplet of RuHF lies too close to its quintet to be sure of its spin.", "The methods disagree on the spin of RuH⁺: the triplet is lower in ωB97M-V, by up to 0.20 eV. The relaxed RuH⁺ is taken as the quintet in every method.", "In ωB97M-V, RuH⁻ is a mixture of spins (⟨S²⟩ is 2.32, against 2.00 for a pure triplet), and no energy is corrected for that.", "In the reference determinant of B2GP-PLYP-D3(BJ), RuHF⁺ at the neutral's structure is a mixture of spins (⟨S²⟩ is 4.13, against 3.75 for a pure quartet), which makes B2GP-PLYP-D3(BJ) less sure."]}, "run_times": ["search over shapes, conformers and spins, with the learned potential OrbMol-v2, 2 runs (2 to 3 atoms): 12 s each on 4 vCPUs (AMD EPYC).", "ωB97X-D3(BJ) relaxations of a neutral species, with its vibrations, and its single points in four functionals and with spin–orbit coupling, and its ions at that structure, its Hartree–Fock orbitals and its dipole in small fields, in PySCF, 5 runs (1 to 3 atoms): 6 to 410 s each on 4 vCPUs (AMD EPYC).", "CCSD(T) in a quadruple-zeta basis, in PySCF, 6 runs (2 to 3 atoms): 40 to 275 s each on 8 vCPUs (AMD EPYC, Intel Xeon).", "search over the ions' shapes, conformers and spins, with the learned potential OrbMol-v2 (3 atoms): 25 s on 4 vCPUs (AMD EPYC).", "ωB97X-D3(BJ) relaxations of a cation, with its vibrations, and its single points in four functionals and with spin–orbit coupling, in PySCF, 5 runs (1 to 3 atoms): 4 to 288 s each on 4 vCPUs (AMD EPYC).", "ωB97X-D3(BJ) relaxations of an anion, with its vibrations, and its single points in four functionals and with spin–orbit coupling, in PySCF, 5 runs (1 to 3 atoms): 4 to 261 s each on 4 vCPUs (AMD EPYC, Intel Xeon).", "CCSD(T) in a quadruple-zeta basis, in PySCF, 9 runs (1 to 2 atoms): 4 to 128 s each on 4 vCPUs (AMD EPYC)."]}